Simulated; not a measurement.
{"formula": "Ti5VN3", "space_group": "Cmmm", "property": "band gap", "method": {"name": "HSE06, without phonons or spin–orbit coupling", "program": "dft", "known_error": "In our tests HSE06 left no gap in two magnets that are measured to have one of about 1 eV or more."}, "notes": ["The calculation keeps the crystal's symmetry, so it could miss a gap that needs orbitals or charges to order, or atoms to pair.", "The remaining notes are on the crystal's structure and ground state.", "r²SCAN can give a metal moments that are too large, or that the real one lacks, and can choose the wrong order."], "caution": "The crystal's structure or ground state is in some doubt; see the notes after the results.", "values": {"band_gap_eV": 0.0, "sizes_of_the_largest_moments_within_atomic_spheres_μB": {"V": 1.09, "Ti": 0.15}}, "structure": {"cell": {"a": 6.966, "b": 20.568, "c": 3.01}, "sites": [["Ti", "4g", 0.2974, 0, 0], ["Ti", "4j", 0, 0.0677, 0.5], ["Ti", "4j", 0, 0.2668, 0.5], ["Ti", "8p", 0.2054, 0.1648, 0], ["V", "4j", 0, 0.4021, 0.5], ["N", "2a", 0, 0, 0], ["N", "2c", 0.5, 0, 0.5], ["N", "4i", 0, 0.3358, 0], ["N", "4j", 0, 0.167, 0.5]], "relaxed_in": "r²SCAN", "starting_structure": "a calculated one from the Alexandria database"}, "ground_state": {"method": "r²SCAN", "program": "dft", "energy_above_hull_meV_per_atom": 40, "band_gap_eV": 0.0, "magnetic_order": "antiferromagnetic"}, "notes_on_the_results": {"notes": ["The remaining notes are on the crystal's structure and ground state.", "In its magnetic order, a distortion strains the crystal by up to 0.4% and shifts atoms by up to 0.04 Å, which is averaged out in the structure that is given."]}, "run_times": {"this_property": ["HSE06 single point with band energies, 2 runs (36 atoms, 36 k-points, bands at 8 k-points, spin-polarised): 2.3 to 4.1 min each on 32 vCPUs (Intel Xeon).", "PBEsol+U single point, 3 runs (36 atoms, 6 k-points, spin-polarised): 14 to 22 s each on 4 vCPUs (Intel Xeon), summing to 53 s.", "PBEsol+U search for the lowest filling of the orbitals (36 atoms, 6 k-points, spin-polarised, light settings): 3.0 min on 4 vCPUs (Intel Xeon).", "Together these used 3.7 vCPU-hours."]}}